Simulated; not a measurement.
{"formula": "CuInS2", "space_group": "Pna2_1", "property": "surface energy and band edges", "of": {"face": "(1 1 0)", "termination": "CuS, with S at 0.73 Å beneath it as cut"}, "method": {"name": "r²SCAN on a slab, with HSE06 for the band edges that are marked so", "program": "dft", "known_error": "In our tests on ten faces, ionisation energies were on average 0.4 eV off in HSE06 and 0.8 in r²SCAN, and up to 1.1 and 1.7 too low (MgO), and seven faces' affinities 0.3 and 0.4 eV off on average, and up to 0.9 and 1.2; the surface energy is untested."}, "notes": ["The cut breaks 9.0 Cu–S (2.31 to 2.32 Å) and 3.0 In–S (2.48 Å) bonds per nm², for the two new faces together.", "The slab is bare and stoichiometric. A learned potential (PET-OMat) chose its cut and starting positions, from which r²SCAN relaxed it, with its middle held. A reconstruction may have been missed.", "The remaining notes are on the crystal's structure and ground state.", "r²SCAN puts Cu's and Ag's filled d levels too high, so such a compound's gap is typically 0.6 to 1.1 eV too narrow, and can close."], "caution": "Some of these results are doubtful; see the notes after them.", "values": {"surface_energy_J_per_m2": 0.63, "ionisation_energy_eV": 5.53, "electron_affinity_eV": 5.13, "ionisation_energy_hse06_eV": 6.14, "electron_affinity_hse06_eV": 4.92, "gap_at_face_eV": 0.4, "tensile_surface_stress_averaged_over_directions_N_per_m": -0.4, "outer_atoms_move_out_from_slab_middle_A": {"Cu": -0.66, "S": 0.33}}, "measured": ["Measured on CuInS2 (chalcopyrite, I-42d): electron affinity 4.04 eV.", "Measured on CuInS2 (I-42d): ionisation energy 5.05 eV."], "structure": {"cell": {"a": 6.769, "b": 7.797, "c": 6.432}, "sites": [["Cu", "4a", 0.0839, 0.1255, 0], ["In", "4a", 0.0869, 0.624, 0.002], ["S", "4a", 0.0714, 0.1117, 0.6425], ["S", "4a", 0.0925, 0.6389, 0.6143]], "relaxed_in": "r²SCAN", "starting_structure": "a calculated one from the Open Quantum Materials Database", "slab": {"atoms": 48, "thickness_A": 15.3, "surface_cell": {"a": 6.43, "b": 10.33, "gamma": 90.0}}}, "ground_state": {"method": "r²SCAN", "program": "dft", "energy_above_hull_meV_per_atom": 0, "magnetic_order": "none"}, "notes_on_the_results": {"notes": ["Another cut of this face, which the learned potential puts about as low or lower, wasn't calculated to the end or failed a check."]}, "run_times": {"this_property": ["The learned potential PET-OMat, first guess at the structure, which DFT may not use (16 atoms): 9 s on 4 vCPUs (AMD EPYC).", "The learned potential PET-OMat, screening and relaxations of candidate slabs, 3 runs (at most 128 atoms): from 69 s (1 face) to 8.8 min (13 faces) on 16 vCPUs (AMD EPYC), summing to 12 min.", "r²SCAN relaxation in a fixed cell, 8 runs (cell with vacuum): from 26 s (32 atoms, 12 k-points, 4 steps) to 53 s (48 atoms, 12 k-points, 5 steps) on 16 vCPUs (AMD EPYC), summing to 5.2 min.", "r²SCAN single point, 15 runs: from 24 s (32 atoms, 70 k-points) to 6.9 min (96 atoms, 27 k-points, cell with vacuum) on 16 vCPUs (AMD EPYC), summing to 20 min.", "r²SCAN single point, 7 runs: from 16 s (16 atoms, 5×5×5 k-mesh) to 39 s (32 atoms, 6 k-points, cell with vacuum) on 4 vCPUs (AMD EPYC), summing to 2.6 min.", "r²SCAN single point with band energies, 4 runs (48 atoms, cell with vacuum): from 64 s (25 k-points, bands at 20 k-points) to 70 s (25 k-points, bands at 16 k-points) on 16 vCPUs (AMD EPYC), summing to 4.5 min.", "r²SCAN single point with band energies (16 atoms, 54 k-points, bands at 1 k-point): 12 s on 4 vCPUs (AMD EPYC).", "HSE06 single point, 5 runs: from 27 s (16 atoms, 54 k-points) to 95 s (32 atoms, 9 k-points, cell with vacuum) on 16 vCPUs (AMD EPYC), summing to 6.1 min.", "Together these used 13 vCPU-hours.", "These runs were for 6 cuts of its faces together."]}}